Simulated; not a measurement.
{"formula": "CuAl3As2Se2", "space_group": "P-4m2", "property": "point defect", "of": {"defect": "C on As's site"}, "method": {"name": "DD-RSH-CAM supercell at one k-point, with the atoms held where r²SCAN left them after a search in PBEsol, and corrected for its size", "program": "VASP 6.6.1, with our DFT code for the band gap and the permittivities, and pydefect 0.10.1 for the correction", "known_error": "Four deep acceptors' levels were 0.4 to 1.2 eV deeper than measured."}, "notes": ["Charges from +1 to −1 were calculated, in a supercell of 64 atoms whose images lie 11.2 Å apart. There, at one mean-value k-point, away from Γ, VASP relaxed seven defect structures with PBEsol, and then, with r²SCAN, the best at each charge that the defect held. A relaxation stops, often at its first step in the second functional, once it is predicted to gain under 4 meV more in the first or 8 meV in the second, and that gain is counted. One that runs out of steps may have up to 50 meV left. The size correction (after Kumagai and Oba) uses a static permittivity of 9.4 to 9.7 by axis.", "Only the nearest neighbours are listed, so longer bonds may be left out.", "A shallow level's depth isn't the hybrid's own, since the model takes its mass and permittivity from the study in r²SCAN.", "The remaining notes are on the crystal's structure and ground state.", "r²SCAN puts Cu's and Ag's filled d levels too high, so such a compound's gap is typically 0.6 to 1.1 eV too narrow, and can close."], "caution": "Some of these results are doubtful; see the notes after them.", "values": {"host_band_gap_eV": 2.44, "stable_charges": [0, -1], "transition_levels": [{"charges": "0/-1", "above_valence_band_eV": 0.14, "below_conduction_band_eV": 2.3, "kind": "shallow acceptor"}]}, "structure": {"cell": {"a": 3.972, "c": 11.271}, "sites": [["Cu", "1a", 0, 0, 0], ["Al", "1d", 0, 0, 0.5], ["Al", "2f", 0.5, 0.5, 0.2469], ["As", "2g", 0, 0.5, 0.3728], ["Se", "2g", 0, 0.5, 0.8779]], "relaxed_in": "r²SCAN", "starting_structure": "a calculated one, made by putting other elements into a structure from the Materials Project or the Crystallography Open Database and relaxing it with the learned potential PET-OMat"}, "ground_state": {"method": "r²SCAN", "program": "our DFT code", "energy_above_hull_meV_per_atom": 10, "magnetic_order": "none"}, "notes_on_the_results": {"notes": ["VASP then ran DD-RSH-CAM on two of the defect's structures and on the perfect cell, with the atoms held. Those are the states that were stable in r²SCAN or might become so, and the hybrid hasn't tested any other charge. The valence-band top is the perfect cell's highest level, moved by r²SCAN's step from its k-point to the true top, and the gap of 2.4 eV is DD-RSH-CAM's by our DFT code. DD-RSH-CAM's share of exact exchange falls from 100% at short range to 13% at long range, which is the inverse of the crystal's electronic permittivity, and is half way between at 0.4 Å. In our tests DD-RSH-CAM gives Cu₂O its measured gap, but makes those of CuCl, CuBr and CuI 0.5 to 0.8 eV too wide.", "As the Fermi level rises through the gap, the defect's charge goes from 0 to −1. (0/−1) is shallow: no deeper state of its hole was found, and a hydrogen-like model with a calculated band mass of 0.93 free-electron masses binds it by roughly 0.14 eV. No positive state was found to be stable in the gap.", "Counting from the valence-band top, the study from r²SCAN's energies, in HSE06's gap of 2.0 eV, has (0/−1) shallow, about 0.14 eV from the valence-band top by a hydrogen-like model.", "At a charge of −1, it has 4 Al at 2.01 Å, where As had 4 Al at 2.45 Å.", "In DD-RSH-CAM some of the charge is in a band at a charge of 0, so that state is left out.", "These further numbers aren't settled. A state at a charge of 0 isn't counted, since some of the charge is in a band. If it is counted, then by DD-RSH-CAM's own states, at 0 and −1, (0/−1) lies 0.31 eV above the valence-band top. The energy of so spread a hole depends on the cell. At its one k-point, the perfect crystal's highest filled level lies 0.07 eV below the valence-band top, and the hole gains up to 0.21 eV by exchange with itself."]}, "run_times": {"this_property": ["Our DFT code, r²SCAN DFPT permittivity and Born charges with their ground state (8 atoms, 128 k-points, further k-points of its own for the field's response): 95 s on 4 vCPUs (Intel Xeon 6975P-C).", "Our DFT code, RPA@r²SCAN dielectric matrix at one q-point with its ground state (8 atoms, 4 k-points, 742 empty bands, 150 eV screening cutoff): 11 s on 16 vCPUs (AMD EPYC).", "Our DFT code, DD-RSH-CAM single point (8 atoms, 147 k-points): 43 s on 16 vCPUs (AMD EPYC).", "Our DFT code, DD-RSH-CAM's screened stand-in single point with band energies (8 atoms, 147 k-points, bands at 3 k-points): 1.9 min on 16 vCPUs (AMD EPYC).", "Our DFT code, r²SCAN single point (8 atoms, 50 k-points): 8 s on 4 vCPUs (AMD EPYC).", "Our DFT code, HSE06 single point with band energies (8 atoms, 147 k-points, bands at 3 k-points): 88 s on 16 vCPUs (AMD EPYC).", "Our DFT code, r²SCAN single point with band energies (8 atoms, 150 k-points, bands at 4 k-points): 13 s on 4 vCPUs (AMD EPYC).", "Our DFT code, r²SCAN DFPT Γ-point phonons, permittivity and Born charges with their ground state (8 atoms, 128 k-points, further k-points of its own for the field's response): 41 s on 16 vCPUs (AMD EPYC).", "pydefect, finite-size charge corrections, 7 runs: 2 to 3 s each on 4 vCPUs (AMD EPYC), summing to 16 s.", "Its runs, timed or not, include those on the perfect crystal, and the semilocal search for the defect's structures."]}}